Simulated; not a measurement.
{"formula": "NaBiMgSe3", "space_group": "P2_1/m", "property": "relaxed structure and formation energy", "method": {"name": "r²SCAN+rVV10", "program": "dft"}, "notes": ["The values with spin–orbit coupling rest on a further run, with no atom moved. All the others leave it out. In our tests on four compounds of Pb, formation energies lay 0.12 eV per atom below measured enthalpies on average without the coupling, and 0.03 below with it.", "The hull is built from a list of measured and predicted phases of these elements, in the same method. Most of those were relaxed by a learned potential and then loosely by DFT, which in a few left the potential's cell as it was.", "Without spin–orbit coupling, which lowers free atoms of Tl, Pb, Bi and Po, the cohesive energy is too high.", "A label such as Se1 counts that element's sites, in the structure's order.", "The formation energy is relative to bcc Na, rhombohedral Bi, hcp Mg and trigonal Se.", "Our list of phases has no other structure of this formula, so none was compared.", "Without spin–orbit coupling, the gap in r²SCAN+rVV10 of a compound of Pb, Bi or Po can be far wider than the real one, as it is in PbTe and Bi₂Te₃.", "With spin–orbit coupling a gap in r²SCAN+rVV10 is usually too narrow, so it needn't be nearer the real one than the gap without."], "caution": "Some of these results are doubtful; see the notes after them.", "values": {"formation_energy_eV_per_atom": -1.039, "energy_above_hull_meV_per_atom": 24, "cohesive_energy_eV_per_atom": 3.31, "band_gap_eV": 1.8, "gap_is_direct": true, "least_direct_gap_eV": 1.8, "density_g_per_cm3": 5.65, "volume_Å3_per_atom": 24.17, "magnetic_order": "none", "formation_energy_with_spin_orbit_eV_per_atom": -0.989, "band_gap_with_spin_orbit_eV": 1.01, "least_direct_gap_with_spin_orbit_eV": 1.01, "dimensions_of_bonding": 3, "is_polar": false, "nearest_neighbours_Å": {"Mg–Se": 2.7, "Bi–Se": 2.89, "Na–Se": 2.93}, "neighbours": {"Na": "6 Se at 2.93 to 3.01 Å [NaSe₆ octahedron, angles 85 to 94°]", "Bi": "6 Se (2 at 2.89, 1 at 2.90 and 3 at 2.98 Å) [BiSe₆ octahedron, angles 86 to 94°]", "Mg": "6 Se at 2.70 to 2.85 Å [MgSe₆ octahedron, angles 85 to 97°]", "Se1": "3 Mg (2 at 2.70 and 1 at 2.83 Å), 1 Bi at 2.90 Å and 2 Na at 2.95 Å", "Se2": "3 Mg (1 at 2.75 and 2 at 2.85 Å), 1 Na at 2.93 Å and 2 Bi at 2.98 Å", "Se3": "3 Bi (2 at 2.89 and 1 at 2.98 Å) and 3 Na (1 at 2.96 and 2 at 3.01 Å)"}, "shortest_distances_of_other_pairs_Å": {"Na–Mg": 3.92, "Bi–Mg": 3.99}, "lowest_mixture_of_other_formulas": [{"formula": "NaBiSe2", "space_group": "R-3m", "share_of_atoms": 0.667, "formation_energy_eV_per_atom": -0.859, "structure_is_from": "the Materials Project"}, {"formula": "MgSe", "space_group": "Fm-3m", "share_of_atoms": 0.333, "formation_energy_eV_per_atom": -1.473, "structure_is_from": "the Materials Project"}], "energy_above_that_mixture_meV_per_atom": 24}, "structure": {"cell": {"a": 7.086, "b": 4.064, "c": 10.07, "beta": 90.53}, "sites": [["Na", "2e", 0.0821, 0.25, 0.1829], ["Bi", "2e", 0.4093, 0.25, 0.8279], ["Mg", "2e", 0.7529, 0.25, 0.4939], ["Se", "2e", 0.0919, 0.25, 0.6444], ["Se", "2e", 0.421, 0.25, 0.351], ["Se", "2e", 0.7501, 0.25, 1.0029]], "relaxed_in": "r²SCAN+rVV10", "before_relaxation": {"source": "a calculated one from the Alexandria database", "space_group": "P2_1/m", "cell": {"a": 7.588, "b": 4.224, "c": 10.766, "beta": 100.62}, "sites": [["Na", "2e", 0.1332, 0.25, 0.1709], ["Bi", "2e", 0.4025, 0.25, 0.8377], ["Mg", "2e", 0.8439, 0.25, 0.4254], ["Se", "2e", 0.0078, 0.25, 0.6615], ["Se", "2e", 0.509, 0.25, 0.3261], ["Se", "2e", 0.7399, 0.25, 0.996]]}}, "notes_on_the_results": {"notes": ["DFT reaches this structure both by itself and after a learned potential has taken the relaxation's first steps. No distortion of lower symmetry was looked for, except any that an order of spins or orbitals brings, so the crystal may be unstable against one.", "The crystal's relaxation moved far from the starting structure.", "Through its 6 Se, Na shares edges with 4 Na, 5 Bi and 3 Mg, and corners with 3 Bi and 3 Mg. Through its 6 Se, Bi shares edges with 5 Na, 4 Bi and 3 Mg, and corners with 3 Na and 3 Mg. Through its 6 Se, Mg shares edges with 3 Na, 3 Bi and 6 Mg, and corners with 3 Na and 3 Bi.", "No moments survive from a start with parallel spins.", "The band gap is direct, at the zone-boundary point k = (0, 0, 0.5). Here k is in the reciprocal axes of the conventional cell."], "on_the_method": {"known_error": "On compounds with a large volume per atom in our tests, it missed measured formation enthalpies by 0.06 eV per atom and volumes by 1.7% on average. Its competing phases and elements may have used any of our builds. Put on one zero, their energies agreed within 0.13 meV per atom in nine of ten, but about one magnetic run in fifty ended in another state."}}, "run_times": {"relaxation_and_ground_state": ["The learned potential PET-MAD, first guess at the structure, which DFT may not use (12 atoms): 18 s on 4 vCPUs (AMD EPYC).", "r²SCAN+rVV10 single point, 3 runs (12 atoms): from 11 s (24 k-points) to 23 s (30 k-points, spin-polarised) on 4 vCPUs (Intel Xeon), summing to 57 s.", "r²SCAN+rVV10 single point (12 atoms, 144 k-points): 14 s on 16 vCPUs (Intel Xeon).", "r²SCAN+rVV10 relaxation, 3 runs (12 atoms): from 5 s (24 k-points, 2 steps) to 17 s (30 k-points, 13 steps) on 16 vCPUs, summing to 32 s.", "r²SCAN+rVV10 relaxation (12 atoms, 18 k-points, 13 steps): 33 s on 4 vCPUs (Intel Xeon).", "r²SCAN+rVV10 single point with band energies, 2 runs (12 atoms, 36 k-points): 12 s (bands at 40 k-points) and 18 s (bands at 87 k-points) on 16 vCPUs (Intel Xeon).", "r²SCAN+rVV10 single point with band energies (12 atoms, 36 k-points, bands at 9 k-points): 15 s on 4 vCPUs (Intel Xeon).", "r²SCAN+rVV10+SOC single point with band energies, 2 runs (12 atoms, 24 k-points): 13 s (bands at 13 k-points) and 15 s (with a search for the band edges over many further k-points) on 16 vCPUs (Intel Xeon).", "Together these used 36 vCPU-minutes."]}}